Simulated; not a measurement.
{"formula": "SrBiSbO6", "space_group": "P-31c", "property": "electric field gradients and quadrupole couplings", "method": {"name": "r²SCAN", "program": "dft", "known_error": "In our tests on 74 crystals, 83 quadrupole couplings of various elements lay typically 10% from the measured ones, and within 25% four times in five, though small ones can be far off."}, "notes": ["The gradients are for atoms at rest. Vzz is the tensor's principal value of largest size. A coupling is the size of eQVzz/h, for the isotope's tabulated quadrupole moment Q (Stone, IAEA, INDC(NDS)-0833, 2021, and for Bi arXiv:2503.19488). The gradients are calculated with harder PAW data than usual, which can change the gradients at elements other than Bi by about a tenth.", "Spin–orbit coupling is left out, which can move the gradients at and beside Bi and Sb. In our tests it moved some heavy elements' by next to nothing, and Bi's in Bi₂Se₃ by over half.", "The remaining notes are on the crystal's structure and ground state.", "The gap in r²SCAN is typically 20 to 30% too narrow, by our tests."], "caution": "Some of these results are doubtful; see the notes after them.", "values": {"sites": {"Sr": {"Vzz_1e21_V_per_m2": -2.64, "asymmetry": 0.0, "isotope": "87Sr", "quadrupole_coupling_size_MHz": 19.5, "highest_NQR_line_MHz": 3.24}, "Bi": {"Vzz_1e21_V_per_m2": 14.1, "asymmetry": 0.0, "Vzz_axis": "along c", "isotope": "209Bi", "quadrupole_coupling_size_MHz": 144, "highest_NQR_line_MHz": 24.0}, "Sb": {"Vzz_1e21_V_per_m2": 3.47, "asymmetry": 0.0, "isotope": "121Sb", "quadrupole_coupling_size_MHz": 45.6, "highest_NQR_line_MHz": 13.7}, "O": {"Vzz_1e21_V_per_m2": -9.56, "asymmetry": 0.86, "isotope": "17O", "quadrupole_coupling_size_MHz": 5.91, "highest_NQR_line_MHz": 1.6}}}, "structure": {"cell": {"a": 5.435, "c": 10.744}, "sites": [["Sr", "2b", 0, 0, 0], ["Bi", "2c", "1/3", "2/3", 0.25], ["Sb", "2d", "2/3", "1/3", 0.25], ["O", "12i", 0.0151, 0.3814, 0.6445]], "relaxed_in": "r²SCAN", "starting_structure": "a calculated one from the Alexandria database"}, "ground_state": {"method": "r²SCAN", "program": "dft", "energy_above_hull_meV_per_atom": 14, "magnetic_order": "none"}, "notes_on_the_results": {"notes": ["By Löwdin's projections, Bi's p orbital along the axis of Vzz holds 0.54 electrons, and the two across it 0.56 each on average. These counts move charge from anions to cations, so they compare only between sites with like neighbours, and to about 0.03 electron. In our tests an imbalance of under 0.2 electron followed the gradient poorly.", "Where the asymmetry is near 1, Vzz's sign and axis say little."]}, "run_times": {"this_property": ["r²SCAN single point with electric field gradients (18 atoms, 196 k-points, 800 eV cutoff): 36 s on 4 vCPUs (AMD EPYC).", "r²SCAN single point (18 atoms, 196 k-points): 18 s on 4 vCPUs (AMD EPYC).", "Together these used 3.6 vCPU-minutes."]}}